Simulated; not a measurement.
{"formula": "Ca2RuO4", "space_group": "I4/mmm", "property": "relaxed structure and formation energy", "method": {"name": "r²SCAN", "program": "dft", "known_error": "On oxides and halides in our tests, it missed measured formation enthalpies by 0.07 eV per atom and volumes by 1% on average. Its competing phases and elements may have used any of our builds. Put on one zero, their energies agreed within 0.13 meV per atom in nine of ten, but about one magnetic run in fifty ended in another state."}, "notes": ["A learned potential took the relaxation's first steps, and DFT finished it. No distortion of lower symmetry was looked for, except any that an order of spins or orbitals brings, so the crystal may be unstable against one.", "The hull is built from a list of measured and predicted phases of these elements, in the same method. Most of those were relaxed by a learned potential and then loosely by DFT, which in a few left the potential's cell as it was.", "In our tests the cohesive energies of 22 transition metals missed by 0.4 eV per atom on average, and a compound carries its elements' errors in proportion.", "The states at the Fermi level are averaged over about 0.1 eV.", "A label such as O1 counts that element's sites, in the structure's order.", "The formation energy is relative to fcc Ca, hcp Ru and O₂ molecules.", "Without a U, r²SCAN can turn an insulating oxide or halide with moments into a metal.", "The calculation leaves out spin–orbit coupling, which is strong on Ru, and can change or remove the moments, and with them the order and any gap.", "r²SCAN can give a metal moments that are too large, or that the real one lacks, and can choose the wrong order."], "caution": "Some of these results are doubtful; see the notes after them.", "values": {"formation_energy_eV_per_atom": -2.327, "energy_above_hull_meV_per_atom": 75, "cohesive_energy_eV_per_atom": 5.44, "band_gap_eV": 0.0, "states_at_fermi_level_per_eV_per_atom": 0.24, "unenhanced_sommerfeld_coefficient_mJ_per_K2_per_mol_of_atoms": 0.56, "density_g_per_cm3": 4.62, "volume_Å3_per_atom": 12.58, "magnetic_order": "ferromagnetic", "kind_of_order_is_decided_in_this_method": false, "net_moment_μB_per_formula_unit": 2.0, "dimensions_of_bonding": 3, "is_polar": false, "nearest_neighbours_Å": {"Ru–O": 1.92, "Ca–O": 2.21}, "neighbours": {"Ca": "9 O (1 at 2.21, 4 at 2.61 and 4 at 2.72 Å)", "Ru": "6 O (4 at 1.92 and 2 at 2.03 Å) [RuO₆ octahedron]", "O1": "2 Ru at 1.92 Å (180° apart) and 4 Ca at 2.61 Å", "O2": "1 Ru at 2.03 Å and 5 Ca (1 at 2.21 and 4 at 2.72 Å)"}, "shortest_distances_of_other_pairs_Å": {"Ca–Ru": 3.24, "Ca–Ca": 3.54, "Ru–Ru": 3.83}, "lowest_mixture_of_other_formulas": [{"formula": "CaRuO3", "space_group": "Pnma", "share_of_atoms": 0.714, "formation_energy_eV_per_atom": -2.075, "structure_is_from": "the Materials Project"}, {"formula": "CaO", "space_group": "Fm-3m", "share_of_atoms": 0.286, "formation_energy_eV_per_atom": -3.219, "structure_is_from": "the Materials Project"}], "energy_above_that_mixture_meV_per_atom": 75}, "measured": ["Measured on Ca2RuO4 (Pbca): volume 12.69 Å³/atom (diffraction)."], "structure": {"cell": {"a": 3.832, "c": 12}, "sites": [["Ca", "4e", 0, 0, 0.3527], ["Ru", "2a", 0, 0, 0], ["O", "4c", 0, 0.5, 0], ["O", "4e", 0, 0, 0.1688]], "relaxed_in": "r²SCAN", "before_relaxation": {"source": "a calculated one from the Open Quantum Materials Database", "space_group": "I4/mmm", "cell": {"a": 3.803, "c": 12.14}, "sites": [["Ca", "4e", 0, 0, 0.3502], ["Ru", "2a", 0, 0, 0], ["O", "4c", 0, 0.5, 0], ["O", "4e", 0, 0, 0.1699]]}}, "notes_on_the_results": {"notes": ["Through its 9 O, Ca shares faces with 5 Ca and 4 Ru, edges with 4 Ca, and corners with 8 Ca and 1 Ru. Through its 6 O, Ru shares faces with 8 Ca, and corners with 2 Ca and 4 Ru (Ru–O–Ru 180°).", "Another structure of this formula, a measured one (COD 1526044) in space group Pbca, lies 55 meV per atom below the crystal. That structure has a formation energy of −2.381 eV per atom and 12.7 Å³ per atom, and is listed with 28 atoms in its primitive cell. On its own mesh of k-points, that structure's gap is 0.6 eV in r²SCAN (a full calculation may find another magnetic order, and a gap that differs by about 1 eV).", "The relaxed crystal is itself among the listed phases, one built by analogy with a form of Sr₂RuO₄.", "The magnetic order is undecided, since the lowest states are too close to rank with confidence.", "The Ru ions lie on a symmetry axis and, by a rough count from the net moment, may have their d level partly filled, and no run started from a Jahn–Teller distortion that alternates from ion to ion. So r²SCAN could have missed a gap that needs such a distortion, or an order of the orbitals or charges.", "Its electrons could fill whole bands, but these overlap the next by at least 1.83 eV."]}, "run_times": {"relaxation_and_ground_state": ["The learned potential PET-MAD, first guess at the structure, which DFT may not use (7 atoms): 12 s on 4 vCPUs (AMD EPYC).", "r²SCAN single point, 8 runs: from 7 s (7 atoms, 288 k-points, light settings) to 23 s (7 atoms, 1,600 k-points, spin-polarised) on 4 vCPUs (AMD EPYC), summing to 1.8 min.", "r²SCAN single point, 5 runs (spin-polarised): from 7 s (14 atoms, 144 k-points, light settings) to 54 s (14 atoms, 800 k-points) on 16 vCPUs, summing to 2.5 min.", "r²SCAN relaxation, 7 runs (spin-polarised): from 8 s (7 atoms, 400 k-points, 6 steps) to 80 s (28 atoms, 400 k-points, 5 steps) on 16 vCPUs (AMD EPYC), summing to 3.6 min.", "r²SCAN single point with band energies, 2 runs (7 atoms, 1,600 k-points, spin-polarised): 9 s (bands at 7 k-points) and 16 s (bands at 210 k-points) on 16 vCPUs (AMD EPYC).", "Together these used 1.9 vCPU-hours."]}}